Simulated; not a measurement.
{"formula": "Au6GaSn2", "space_group": "C2/m", "property": "electric field gradients and quadrupole couplings", "method": {"name": "r²SCAN", "program": "dft", "known_error": "These runs use's own PAW data, which differ from the ground state's."}, "notes": ["The gradients are for atoms at rest. Vzz is the tensor's principal value of largest size. A coupling is the size of eQVzz/h, for the isotope's tabulated quadrupole moment Q (Stone, IAEA, INDC(NDS)-0833, 2021). A site's number counts its element's sites in the structure's order.", "Spin–orbit coupling is left out, which can move the gradients at and beside Au and Sn. In our tests it moved some heavy elements' by next to nothing, and Bi's in Bi₂Se₃ by over half."], "caution": "Some of these results are doubtful; see the notes after them.", "structure": {"cell": {"a": 12.542, "b": 4.26, "c": 8.309, "beta": 120.04}, "sites": [["Au", "4i", 0.1157, 0, 0.807], ["Au", "4i", 0.2701, 0, 0.2937], ["Au", "4i", 0.3712, 0, 0.9546], ["Ga", "2a", 0, 0, 0], ["Sn", "4i", 0.1274, 0, 0.4665]], "relaxed_in": "r²SCAN", "starting_structure": "a calculated one from the Alexandria database"}, "values": {"sites": {"Au1": {"Vzz_1e21_V_per_m2": -8.42, "asymmetry": 0.1, "Vzz_axis": "along a", "isotope": "197Au", "quadrupole_coupling_size_MHz": 111, "highest_NQR_line_MHz": 55.8}, "Au2": {"Vzz_1e21_V_per_m2": -9.75, "asymmetry": 0.8, "Vzz_axis": "along b", "isotope": "197Au", "quadrupole_coupling_size_MHz": 129, "highest_NQR_line_MHz": 71.0}, "Au3": {"Vzz_1e21_V_per_m2": 14.6, "asymmetry": 0.04, "Vzz_axis": "along c", "isotope": "197Au", "quadrupole_coupling_size_MHz": 193, "highest_NQR_line_MHz": 96.6}, "Ga": {"Vzz_1e21_V_per_m2": 12.5, "asymmetry": 0.07, "isotope": "69Ga", "quadrupole_coupling_size_MHz": 51.7, "highest_NQR_line_MHz": 25.9}, "Sn": {"Vzz_1e21_V_per_m2": -7.43, "asymmetry": 0.32}}}, "ground_state": {"method": "r²SCAN", "program": "dft", "energy_above_hull_meV_per_atom": 32, "magnetic_order": "none"}, "notes_on_the_results": {"notes": ["By Löwdin's projections in the DFT code, Au1's d orbitals hold 9.69 electrons, and dxy + dx²−y² − (dxz + dyz)/2 − dz² is +0.05, with z along the axis of Vzz; Au2's d orbitals hold 9.66 electrons, and dxy + dx²−y² − (dxz + dyz)/2 − dz² is +0.02, with z along the axis of Vzz; Au3's d orbitals hold 9.70 electrons, and dxy + dx²−y² − (dxz + dyz)/2 − dz² is −0.09, with z along the axis of Vzz. These counts move charge from anions to cations, so they compare only between sites with like neighbours, and to about 0.03 electron. A positive imbalance makes Vzz more positive, but uneven p orbitals, which aren't counted, often outweigh it.", "The gradient at Au1, Au2 and Au3 is less sure than the known error says. Those of linear gold(I) were 11 to 38% too small, and those of square-planar gold(III) up to 1.9 mm/s off, most of all where the measured one is near zero.", "At Ga and Sn, a coarser mesh of k-points may change the gradient by up to a quarter, or by 0.04 × 10²¹ V/m² where it is small."]}, "run_times": {"this_property": ["r²SCAN single point with electric field gradients (9 atoms, 2,304 k-points): 93 s on 16 vCPUs (Intel Xeon).", "r²SCAN single point with electric field gradients on a coarser k-mesh as a check (9 atoms, 1,080 k-points): 60 s on 4 vCPUs (Intel Xeon).", "r²SCAN single point (9 atoms, 450 k-points): 18 s on 16 vCPUs (AMD EPYC).", "Together these used 34 vCPU-minutes."]}}